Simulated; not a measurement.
{"formula": "AgCdAlTe3", "space_group": "Cm", "property": "point defect", "of": {"defect": "Ag vacancy"}, "method": {"name": "DD-RSH-CAM supercell at one k-point, with the atoms held where r²SCAN+rVV10 left them after a search in PBEsol, and corrected for its size", "program": "VASP 6.6.1, with our DFT code for the band gap and the permittivities, and pydefect 0.10.1 for the correction"}, "notes": ["Charges from +1 to −1 were calculated, in a supercell of 48 atoms whose images lie 10.9 Å apart. There, at one mean-value k-point, away from Γ, VASP relaxed seven defect structures with PBEsol, and then, with r²SCAN+rVV10, the best at each charge that the defect held. A relaxation stops, often at its first step in the second functional, once it is predicted to gain under 4 meV more in the first or 8 meV in the second, and that gain is counted. One that runs out of steps may have up to 50 meV left. The size correction (after Kumagai and Oba) uses a static permittivity of 9.8 to 10.3 by axis.", "VASP then ran DD-RSH-CAM on four of the defect's structures and on the perfect cell, with the atoms held. Those are the states that were stable in r²SCAN or might become so, and the hybrid hasn't tested any other charge. The valence-band top is the perfect cell's highest level, moved by r²SCAN's step from its k-point to the true top, and the gap of 1.6 eV is DD-RSH-CAM's by our DFT code. These values leave out spin–orbit coupling, which narrows the ground state's gap by 0.07 eV. DD-RSH-CAM's share of exact exchange falls from 100% at short range to 13% at long range, which is the inverse of the crystal's electronic permittivity, and is half way between at 0.4 Å.", "The remaining notes are on the crystal's structure and ground state.", "r²SCAN+rVV10 puts Cu's and Ag's filled d levels too high, so such a compound's gap is typically 0.6 to 1.1 eV too narrow, and can close."], "structure": {"cell": {"a": 14.828, "b": 4.427, "c": 6.434, "beta": 115.74}, "sites": [["Ag", "2a", 0, 0, 0], ["Cd", "2a", 0.3283, 0, 0.3257], ["Al", "2a", 0.6595, 0, 0.6421], ["Te", "2a", 0.1602, 0, 0.8833], ["Te", "2a", 0.5014, 0, 0.2558], ["Te", "2a", 0.8242, 0, 0.5899]], "relaxed_in": "r²SCAN+rVV10", "starting_structure": "a calculated one, made by putting other elements into a structure from the Materials Project or the Crystallography Open Database and relaxing it with the learned potential PET-OMat"}, "values": {"host_band_gap_eV": 1.65, "stable_charges": [0, -1], "transition_levels": [{"charges": "0/-1", "above_valence_band_eV": 0.11, "below_conduction_band_eV": 1.54}]}, "ground_state": {"method": "r²SCAN+rVV10", "program": "our DFT code", "energy_above_hull_meV_per_atom": 20, "magnetic_order": "none"}, "notes_on_the_results": {"notes": ["As the Fermi level rises through the gap, the defect's charge goes from 0 to −1. (0/−1) lies 0.11 eV above the valence-band top and 1.54 eV below the conduction-band bottom. No positive state was found to be stable in the gap (though the crossing (+1/0) lies only 0.19 eV inside the valence band).", "Counting from the valence-band top, the study from r²SCAN+rVV10's energies, in HSE06's gap of 1.3 eV, has (0/−1) shallow, about 0.084 eV from the valence-band top by a hydrogen-like model.", "At a charge of −1, its 4 nearest Te (at first 2.75 to 2.79 Å away) move about 0.2 Å inwards. At a charge of 0, with one unpaired electron and 61% of the atoms' spin on two Te, its 4 nearest Te (at first 2.75 to 2.79 Å away) move about 0.25 Å inwards."], "on_the_method": {"known_error": "This sort of defect wasn't checked systematically, but donors' levels deeper than 0.1 eV were 0.4 eV from measured ones on average, and anion vacancies' 0.2 eV."}}, "run_times": {"this_property": ["Our DFT code, r²SCAN DFPT permittivity and Born charges with their ground state (6 atoms, 135 k-points, further k-points of its own for the field's response): 39 s on 16 vCPUs (AMD EPYC).", "Our DFT code, RPA@r²SCAN dielectric matrix at one q-point with its ground state (6 atoms, 4 k-points, 794 empty bands, 150 eV screening cutoff): 16 s on 16 vCPUs (AMD EPYC).", "Our DFT code, DD-RSH-CAM single point (6 atoms, 72 k-points): 86 s on 16 vCPUs (AMD EPYC).", "Our DFT code, DD-RSH-CAM's screened stand-in single point with band energies (6 atoms, 72 k-points, bands at 2 k-points): 91 s on 16 vCPUs (AMD EPYC).", "Our DFT code, r²SCAN single point, 2 runs (6 atoms): 5 s (48 k-points) and 29 s (192 k-points) on 4 vCPUs.", "Our DFT code, r²SCAN single point with band energies (6 atoms, 135 k-points, bands at 164 k-points): 17 s on 16 vCPUs (Intel Xeon).", "Our DFT code, r²SCAN single point with band energies (6 atoms, 135 k-points, bands at 21 k-points): 22 s on 4 vCPUs (Intel Xeon Platinum 8488C).", "Our DFT code, HSE06 single point with band energies (6 atoms, 72 k-points, bands at 2 k-points): 77 s on 16 vCPUs (AMD EPYC).", "Our DFT code, HSE06 single point (6 atoms, 72 k-points): 59 s on 16 vCPUs (AMD EPYC).", "Our DFT code, r²SCAN single point with band energies (6 atoms, 135 k-points, bands at 4 k-points): 14 s on 4 vCPUs (AMD EPYC).", "Our DFT code, r²SCAN DFPT Γ-point phonons, permittivity and Born charges with their ground state (6 atoms, 135 k-points, further k-points of its own for the field's response): 66 s on 16 vCPUs (AMD EPYC).", "pydefect, finite-size charge corrections, 14 runs: 2 to 4 s each on 4 vCPUs (AMD EPYC), summing to 37 s.", "Its runs, timed or not, include those on the perfect crystal, and the semilocal search for the defect's structures."]}}